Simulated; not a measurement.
{"formula": "BiMg2FeO6", "space_group": "R3", "property": "band gap and magnetic moments under pressure", "method": {"name": "r²SCAN+U (U = 2.5 eV on Fe), from cells of slightly less and more volume with the shape and atoms relaxed, at 0 K", "program": "dft", "known_error": "In our tests of r²SCAN on nine mostly stiff crystals without moments, the gap's dE/d ln V was on average 1.0 eV from the measured one and its dE/dP 7 meV per GPa, though a soft crystal's error per GPa can be many times that, and those tests say nothing of a magnet's slopes."}, "notes": ["The slopes leave out spin–orbit coupling, which can change them.", "The remaining notes are on the crystal's structure and ground state.", "In our tests on oxides, the gap in r²SCAN with a U missed measured ones by 0.5 eV on average, and was about as often too wide as too narrow.", "r²SCAN+U can choose the wrong magnetic order, or give one to a crystal that really has none."], "values": {"gap_slope_with_pressure_meV_per_GPa": 16.6, "gap_slope_with_log_volume_eV": -2.66, "least_direct_gap_slope_with_log_volume_eV": -2.66, "log_moment_slope_with_log_volume": 0.0, "hydrostatic_bulk_modulus_GPa": 160}, "structure": {"cell": {"a": 5.235, "c": 14.054}, "sites": [["Bi", "3a", 0, 0, 0], ["Mg", "3a", 0, 0, 0.2082], ["Mg", "3a", 0, 0, 0.7088], ["Fe", "3a", 0, 0, 0.4973], ["O", "9b", 0.0091, 0.6986, 0.1042], ["O", "9b", 0.0391, 0.3707, 0.2687]], "relaxed_in": "r²SCAN+U (U = 2.5 eV on Fe)", "starting_structure": "a calculated one from the Alexandria database"}, "ground_state": {"method": "r²SCAN+U", "program": "dft", "energy_above_hull_meV_per_atom": 21, "band_gap_eV": 1.71, "band_gap_with_spin_orbit_eV": 1.73, "magnetic_order": "antiferromagnetic"}, "notes_on_the_results": {"notes": ["With 2% less and more volume (steps of 0.02 in ln V), and the shape and atoms relaxed, in the same magnetic order, the pressure changes by +3.33 and −3.06 GPa, which is a bulk modulus of 160 GPa. Each 1% of volume changes a by 0.31% and c by 0.39%.", "The r²SCAN+U gap changes by +52 meV when squeezed and by −54 meV when stretched, so dE/d ln V is −2.66 eV and dE/dP is 16.6 meV per GPa.", "The gap stays direct, so the least direct gap has nearly the same slope.", "The integral of the spin density's size, which is 0.49 μB per atom, changes by 0.00% when squeezed and by 0.00% when stretched, so d ln m/d ln V is 0.00."]}, "run_times": {"this_property": ["r²SCAN+U relaxation in a fixed cell, 9 runs (20 atoms, 168 k-points, spin-polarised): from 60 s to 87 s (both of those: 4 steps) on 16 vCPUs (AMD EPYC), summing to 11 min.", "r²SCAN+U single point with band energies, 3 runs (20 atoms, 168 k-points, spin-polarised): from 36 s (bands at 64 k-points) to 56 s (bands at 94 k-points) on 16 vCPUs (AMD EPYC), summing to 2.4 min.", "Together these used 3.5 vCPU-hours."]}}